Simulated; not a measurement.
{"step": "HN(CH3)2* → N(CH3)2* + H*", "face": "PtSi(011)", "about": "Part of a network of reactions for the thermal atomic layer deposition of PtSi on itself. The slab was cut from the crystal at rev-vdW-DF2's lattice (a = 5.657, b = 3.626, c = 5.967 Å), and is 8.2 Å thick, with its lowest 50% of atoms held and Si outermost. In rev-vdW-DF2 it had the lowest surface energy of 37 endings of 9 low-index faces that aren't polar, each in its smallest cell, at chemical potentials midway between those of the film's equilibria with its two neighbouring solids. In rev-vdW-DF2's tests of this slab with Cl, CO and an adatom, a finer k-mesh than the energies' moved an energy of adsorption by up to 0.02 eV (1.4%), and more held layers by 0.11 eV (9.7%), where the percentages are of those energies' mean size.", "method": "Plane-wave PAW DFT in our DFT code. rev-vdW-DF2 made the structures and vibrations, from starts that learned potentials proposed, and r²SCAN+rVV10, optB88-vdW and RPBE are single points on those structures. optB88-vdW is close kin to rev-vdW-DF2, so their agreement shows little, and RPBE has no dispersion, so it binds large fragments too weakly. A star marks what is adsorbed. Each fragment is alone in its cell on a clean face, where a film that grows is crowded and rough. Energies are electronic, with no zero-point energy unless they say so. The slab is Pt48Si48, with its lowest 48 atoms held, in a cell of 1.58 nm² by 25 Å, with a dipole correction. Its k-mesh is 2×2 shifted for structures and 2×2 shifted for energies, which are extrapolated from a Gaussian smearing of 0.2 eV. Each energy had a search for lower electronic states. rev-vdW-DF2's also tested for a magnet, and the other methods have spin only where it found one. Wavenumbers are with the slab held still, so by the reduced mass the stretch of a bond to one of its atoms is too low, by up to about half where that atom is much the lighter. Reactants and products are each at their lowest found, and apart, from runs that aren't among those timed here. Free molecules and solids were relaxed in rev-vdW-DF2 too, in cells and meshes of their own, and each method has one cutoff for them and the slab. Atoms count as bonded within 1.22 times the sum of their covalent radii plus 0.1 Å, and hollows of different stacking aren't told apart.", "search": "The learned potential PET-MAD began 18 scans and 40 guesses with the bonds half made, and refined the lowest, which it also tried at 24 other places. Another learned potential climbed from 32 copies of the lowest tops. DFT tried 2 of the lowest paths, and a lower one may exist. Moves between sites and conformers are taken to be faster than the step. One calculator jumped between all these structures, which is the likely cause of any warning on its trajectory's energy.", "known_errors": ["Against 15 barriers of small molecules on Ru, Rh, Ir and NiAl, derived from measurements (three are those of functionals that match molecular beams, one of them RPBE), the mean absolute error was 0.41 eV (46% of the mean size) in rev-vdW-DF2, 0.50 (55%) in r²SCAN+rVV10, 0.35 (39%) in optB88-vdW and 0.16 (18%) in RPBE. On average rev-vdW-DF2 put the 7 from the gas 0.56 eV (77%) too low, the 5 splittings on the surface 0.29 eV (31%) too low and the 3 recombinations 0.28 eV (22%) too high. In rev-vdW-DF2, 29 differences between them of over 0.2 eV (0.87 on average) were 58% off, and 86% had the right sign. So rev-vdW-DF2 missed our pass mark (0.2 eV and 25%, with differences under 50% off and 85% right in sign). RPBE met it. Trends between faces are barely tested. No measured case had a halogen, a precursor or a large ligand, or was on Mo or a silicide.", "A random 162 steps were searched again on PET-MAD alone, about three times as hard and from another seed. In rev-vdW-DF2 its top was over 0.1 eV lower (about 14% of a typical barrier) in 24, and that much higher in 11. Only 10 of the lower ones were converged saddles that lead to the products, and those were at most 0.5 eV lower.", "As a test of the program alone, VASP made r²SCAN+rVV10 single points on the same structures for 1099 steps of smaller fragments without spin. Its barriers differed from our DFT code's by a mean 0.004 eV (0.6% of their mean size), and by at most 0.03."], "outcome": "The top is a saddle that was converged on DFT's forces, with a negative curvature along its mode. DFT relaxations from its two sides gave the structures before and after it. Those could stop at 0.05 eV/Å, so either may be a shelf and no true minimum.", "top_above_the_reactants_eV": {"rev-vdW-DF2": 0.91, "r²SCAN+rVV10": 0.97, "optB88-vdW": 0.92, "RPBE": 0.91, "range": "0.06 eV, 6% of their mean size (0.06 eV without RPBE)"}, "top_above_the_free_molecule_eV": {"rev-vdW-DF2": -0.76, "r²SCAN+rVV10": -0.96, "optB88-vdW": -0.77, "RPBE": 0.03, "range": "0.99 eV, 157% of their mean size (0.20 eV without RPBE)", "signs": "too near zero to tell"}, "reaction_energy_eV": {"rev-vdW-DF2": -0.39, "r²SCAN+rVV10": -0.5, "optB88-vdW": -0.43, "RPBE": -0.49, "range": "0.11 eV, 24% of their mean size (0.11 eV without RPBE)", "signs": "agree"}, "rates": {"about": "By transition-state theory, at kT/h over the highest in free energy of the top and the two sides, with no tunnelling, diffusion or count of equivalent paths. Where two fragments meet, a constant is per site, and is to be multiplied by both coverages. The adsorbate's atoms vibrate harmonically on a rigid slab, with imaginary modes and those under 50 cm⁻¹ raised to that, which understates the entropy of what is loosely bound.", "°C": [200, 300, 400], "forward": {"rev-vdW-DF2_zero_point_change_to_the_top_eV": -0.22, "rev-vdW-DF2_prefactor_over_the_top_at_300_°C_per_s": "5.4e+12", "log10_rate_constant_per_s": {"rev-vdW-DF2": [5.3, 6.7, 7.7], "r²SCAN+rVV10": [4.6, 6.1, 7.2], "optB88-vdW": [5.2, 6.6, 7.6], "RPBE": [5.3, 6.6, 7.6], "range": [0.7, 0.6, 0.5], "range_without_RPBE": [0.7, 0.6, 0.5]}}, "backward": {"rev-vdW-DF2_zero_point_change_to_the_top_eV": -0.05, "rev-vdW-DF2_prefactor_over_the_top_at_300_°C_per_s": "1.5e+12", "log10_rate_constant_per_s": {"rev-vdW-DF2": [-1.1, 1.2, 2.9], "r²SCAN+rVV10": [-3.0, -0.3, 1.5], "optB88-vdW": [-1.7, 0.7, 2.4], "RPBE": [-2.2, 0.3, 2.1], "range": [1.9, 1.5, 1.4], "range_without_RPBE": [1.9, 1.5, 1.4]}}, "from_the_gas": {"about": "Of an ideal gas that is trapped at every collision, and then either leaves or takes this step, on 15 sites a nm².", "collisions_per_site_and_s_at_10_Pa": [12000.0, 11000.0, 10000.0], "log10_chance_per_collision": {"rev-vdW-DF2": [0.0, 0.0, 0.0], "r²SCAN+rVV10": [0.0, 0.0, 0.0], "optB88-vdW": [0.0, 0.0, 0.0], "RPBE": [-3.5, -3.6, -3.5], "range": [3.5, 3.6, 3.5], "range_without_RPBE": [0.0, 0.0, 0.0]}}}, "in_rev-vdW-DF2": {"apart": {"HN(CH3)2*": "N to 1 Si", "N(CH3)2*": "N to 1 Si", "H*": "H to 1 Si"}, "along_the_path": {"before": {"eV_against_the_top_on_the_structures_mesh": -0.9, "parting_N5–H6_Å": 1.03, "bonded": "N to 1 Si"}, "top": {"eV_against_the_top_on_the_structures_mesh": 0.0, "parting_N5–H6_Å": 1.51, "bonded": "N to 1 Si; H to 1 Si"}, "after": {"eV_against_the_top_on_the_structures_mesh": -1.3, "parting_N5–H6_Å": 3.77, "bonded": "N to 1 Si; H to 1 Si"}}, "at_the_top": {"bonds_to_the_slab_Å": {"N5–Si(s)": [1.84], "H6–Si(s)": [1.76]}, "own_bonds_Å": {"C1–N5": 1.47, "N5–C7": 1.47}, "bader_charge_e": -0.51, "bader_charges_e": {"C1": 0.3, "N5": -1.27, "C7": 0.3}, "work_function_eV": {"clean": 5.07, "with_it": 4.49}, "largest_move_of_a_slab_atom_Å": 0.17, "wavenumbers_cm-1": "1290i 65 102 117 193 206 260 266 395 501 892 930 1018 1078 1117 1135 1211 1246 1385 1411 1425 1430 1442 1449 2918 2921 2985 2988 3019 3021", "structure_Å": "C1 0.00 0.00 2.50; H2 0.24 0.60 3.39; H3 -0.32 -1.00 2.82; H4 -0.82 0.48 1.95; N5 1.19 -0.08 1.63; H6 1.55 1.36 1.33; C7 2.35 -0.65 2.33; H8 3.22 -0.66 1.66; H9 2.59 -0.03 3.21; H10 2.14 -1.68 2.66; Si(s) 0.88 -0.62 -0.10; Si(s) 2.01 2.50 0.07"}}, "notes": ["No barrier was sought between the gas and its adsorbed state."], "run_times": ["a search for a fragment's poses with the learned potential PET-MAD (106 atoms): 517 s on 16 vCPUs (AMD EPYC).", "a search for a step's saddles with the learned potential PET-MAD (106 atoms): 828 s on 16 vCPUs (Intel Xeon).", "rev-vdW-DF2 search for a saddle and its ends in our DFT code, with the learned potential PET-MAD choosing the steps (106 atoms): 1,140 s on 16 vCPUs (Intel Xeon).", "rev-vdW-DF2 relaxation of a slab in our DFT code (96 atoms): 43 s on 16 vCPUs (AMD EPYC).", "rev-vdW-DF2 single point on a slab in our DFT code, with a search for lower electronic states, 3 runs (96 to 106 atoms): 25 to 305 s each on 16 vCPUs (AMD EPYC).", "r²SCAN+rVV10 single point on a slab in our DFT code, with a search for lower electronic states, 2 runs (96 to 106 atoms): 137 to 153 s each on 16 vCPUs (AMD EPYC).", "optB88-vdW single point on a slab in our DFT code, with a search for lower electronic states, 2 runs (96 to 106 atoms): 42 to 47 s each on 16 vCPUs (AMD EPYC).", "RPBE single point on a slab in our DFT code, with a search for lower electronic states, 2 runs (96 to 106 atoms): 25 to 30 s each on 16 vCPUs (AMD EPYC).", "searches for saddles and their ends with a learned potential, and not DFT (106 atoms): 14 s on one shared H100.", "rev-vdW-DF2 force constants of an adsorbate by finite differences in our DFT code, 2 runs (106 atoms): 569 to 1,708 s each on 16 vCPUs (AMD EPYC, Intel Xeon)."]}